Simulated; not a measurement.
{"formula": "Co2VSe4", "space_group": "C2/m", "property": "electric field gradients and quadrupole couplings", "method": {"name": "r²SCAN", "program": "dft", "known_error": "In our tests on 74 crystals, none a known magnet or with a U, 83 quadrupole couplings lay typically 10% from the measured ones, but small ones can be far off, and in four salts with nearly degenerate d orbitals Fe's Mössbauer splittings were mostly 1.6 to 3 times too large."}, "notes": ["The gradients are for atoms at rest. Vzz is the tensor's principal value of largest size. A coupling is the size of eQVzz/h, for the isotope's tabulated quadrupole moment Q (Stone, IAEA, INDC(NDS)-0833, 2021). A site's number counts its element's sites in the structure's order.", "The gradients are those of the magnetic state, whose order, uneven filling of the orbitals or slight distortion can give a site a gradient or an asymmetry that the structure's symmetry forbids. Where it makes a site's atoms differ, the largest is given. An NQR line leaves out the hyperfine field of that order, which would split it.", "The remaining notes are on the crystal's structure and ground state.", "Without a U, r²SCAN can turn an insulating sulfide or selenide with moments into a metal, as r²SCAN did GaV₄S₈ in our tests, though most such metals had no gap in HSE06 either.", "r²SCAN can give a metal moments that are too large, or that the real one lacks, and can choose the wrong order."], "caution": "Some of these results are doubtful; see the notes after them.", "values": {"sites": {"Co": {"Vzz_1e21_V_per_m2": 1.89, "asymmetry": 0.59, "isotope": "59Co", "quadrupole_coupling_size_MHz": 19.2, "highest_NQR_line_MHz": 3.97}, "V": {"Vzz_1e21_V_per_m2": 2.46, "asymmetry": 0.47, "Vzz_axis": "towards a neighbouring Co", "isotope": "51V", "quadrupole_coupling_size_MHz": 3.09, "highest_NQR_line_MHz": 0.647}, "Se1": {"Vzz_1e21_V_per_m2": -3.47, "asymmetry": 0.45}, "Se2": {"Vzz_1e21_V_per_m2": -3.07, "asymmetry": 0.02}}}, "structure": {"cell": {"a": 12.568, "b": 3.609, "c": 6.251, "beta": 119.83}, "sites": [["Co", "4i", 0.2537, 0, 0.2667], ["V", "2a", 0, 0, 0], ["Se", "4i", 0.1344, 0, 0.4656], ["Se", "4i", 0.3661, 0, 0.0366]], "relaxed_in": "r²SCAN", "starting_structure": "a calculated one from the Materials Project"}, "ground_state": {"method": "r²SCAN", "program": "dft", "energy_above_hull_meV_per_atom": 40, "magnetic_order": "ferromagnetic"}, "notes_on_the_results": {"notes": ["By Löwdin's projections, V's d orbitals hold 3.82 electrons, and dxy + dx²−y² − (dxz + dyz)/2 − dz² is +0.23, with z along the axis of Vzz. These counts move charge from anions to cations, so they compare only between sites with like neighbours, and to about 0.03 electron. A positive imbalance makes Vzz more positive, but uneven p orbitals, which aren't counted, often outweigh it.", "At Co, Se1 and Se2, a coarser mesh of k-points may change the gradient by up to a quarter, or by 0.04 × 10²¹ V/m² where it is small."]}, "run_times": {"this_property": ["r²SCAN single point with electric field gradients, 2 runs (7 atoms, spin-polarised): 75 s (1,500 k-points) and 2.5 min (3,645 k-points) on 16 vCPUs (AMD EPYC).", "r²SCAN single point (7 atoms, 768 k-points, spin-polarised): 50 s on 16 vCPUs (AMD EPYC).", "Together these used 73 vCPU-minutes."]}}